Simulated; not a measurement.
{"formula": "C14H17N3O4S", "space_group": "P-1", "property": "effective masses", "method": {"name": "r²SCAN+rVV10 without spin–orbit coupling or phonons, as the bare bands' conductivity masses, averaged over each edge's carriers at 300 K", "program": "The DFT code and BoltzTraP2 26.3.1"}, "notes": ["A carrier's mass is the harmonic mean over directions.", "The distance to the next band is the least at one k-point, among the states within 0.1 eV of the edge.", "A density-of-states mass gives the effective density of states at 300 K, and can lie under the conductivity mass where a band isn't parabolic.", "Values are capped at 50 mₑ. A heavier mass is only rough, and the interpolation's noise can make it far too light.", "Coordinates of k are in the reciprocal axes of the conventional cell.", "The remaining notes are on the crystal's structure and ground state.", "In a crystal of molecules, the gap in r²SCAN+rVV10 was typically 35 to 45% narrower than by G₀W₀ in our tests."], "caution": "Some of these results are doubtful; see the notes after them.", "structure": {"cell": {"a": 8.203, "b": 8.661, "c": 11.997, "alpha": 100.14, "beta": 106.6, "gamma": 112.6}, "sites": [["C", "2i", 0.0737, 0.2118, 0.1322], ["C", "2i", 0.0871, 0.9502, 0.391], ["C", "2i", 0.0835, 0.1353, 0.2244], ["C", "2i", 0.082, 0.3707, 0.9489], ["C", "2i", 0.0818, 0.7732, 0.066], ["C", "2i", 0.0933, 0.4468, 0.8497], ["C", "2i", 0.0821, 0.0087, 0.7885], ["C", "2i", 0.0934, 0.8516, 0.9731], ["C", "2i", 0.241, 0.4507, 0.0671], ["C", "2i", 0.239, 0.5519, 0.4086], ["C", "2i", 0.2548, 0.0729, 0.8912], ["C", "2i", 0.2592, 0.9969, 0.9825], ["C", "2i", 0.2802, 0.5463, 0.8398], ["C", "2i", 0.3881, 0.9425, 0.6521], ["H", "2i", 0.0437, 0.5124, 0.6457], ["H", "2i", 0.0519, 0.8555, 0.4398], ["H", "2i", 0.1445, 0.0843, 0.4528], ["H", "2i", 0.1925, 0.9411, 0.3549], ["H", "2i", 0.2181, 0.1866, 0.3014], ["H", "2i", 0.2057, 0.8306, 0.1518], ["H", "2i", 0.2915, 0.4646, 0.7645], ["H", "2i", 0.2372, 0.8576, 0.6327], ["H", "2i", 0.2922, 0.6683, 0.8206], ["H", "2i", 0.4006, 0.5793, 0.923], ["H", "2i", 0.3801, 0.1848, 0.897], ["H", "2i", 0.3791, 0.6508, 0.3043], ["H", "2i", 0.3882, 0.0487, 0.0646], ["H", "2i", 0.4026, 0.9542, 0.5654], ["H", "2i", 0.43, 0.073, 0.7122], ["H", "2i", 0.5113, 0.6142, 0.4293], ["H", "2i", 0.453, 0.7523, 0.668], ["O", "2i", 0.0892, 0.0977, 0.7071], ["O", "2i", 0.2355, 0.3534, 0.147], ["O", "2i", 0.38, 0.5956, 0.1065], ["O", "2i", 0.4906, 0.1226, 0.2859], ["N", "2i", 0.0718, 0.532, 0.3302], ["N", "2i", 0.0705, 0.5878, 0.231], ["N", "2i", 0.3957, 0.6312, 0.387], ["S", "2i", 0.2423, 0.4754, 0.5303]], "relaxed_in": "r²SCAN+rVV10", "starting_structure": "a measured one from the Crystallography Open Database"}, "values": {"electron_mass_mₑ": 16, "electron_masses_by_direction_mₑ": {"along b": 5.4, "at 13° from c": "over 50", "at 7° from the normal to the bc plane": "over 50"}, "electron_density_of_states_mass_mₑ": 12, "effective_density_of_conduction_states_at_300_K_per_cm3": 1.1e+21, "conduction_bottom_at": "zone-boundary point k = (0.5, −0.5, 0)", "distance_to_the_next_conduction_band_eV": 0.03, "hole_mass_mₑ": 7.2, "hole_masses_by_direction_mₑ": {"at 17° from b": 3.0, "at 12° from [011]": 12, "normal to the bc plane": "over 50"}, "hole_density_of_states_mass_mₑ": 7.4, "effective_density_of_valence_states_at_300_K_per_cm3": 5e+20, "valence_top_at": "zone-boundary point k = (0.5, 0, −0.5)", "distance_to_the_next_valence_band_eV": 0.28}, "ground_state": {"method": "r²SCAN+rVV10", "program": "dft", "energy_above_hull_meV_per_atom": 229, "magnetic_order": "none"}, "notes_on_the_results": {"notes": ["Electrons, whose edge lies at the zone-boundary point k = (0.5, −0.5, 0): 5.38 mₑ along b, 180 at 13° from c and 650 at 7° from the normal to the bc plane, with a harmonic mean of 15.6. Their density-of-states mass, with all bands and valleys, is 12.2 mₑ. At the edge's own wavevector, the next band lies 0.24 eV higher. Among the states within 0.1 eV of the edge, that vertical distance falls to about 0.03 eV.", "Holes, whose edge lies at the zone-boundary point k = (0.5, 0, −0.5): 2.99 mₑ at 17° from b, 12.0 at 12° from [011] and 680 normal to the bc plane, with a harmonic mean of 7.15. Their density-of-states mass, with all bands and valleys, is 7.37 mₑ. At the edge's own wavevector, the next band lies 0.38 eV lower. Among the states within 0.1 eV of the edge, that vertical distance falls to about 0.28 eV.", "HSE06 puts the conduction bottom at zone-boundary point k = (0, 0.5, 0), so the electrons' masses may differ from these.", "The remaining notes are on the crystal's structure and ground state.", "Its volume ends 9% smaller than in the measured structure from which it began. The calculation leaves out thermal and zero-point expansion."], "on_the_method": {"known_error": "We have no test on crystals of molecules or on bands as narrow as its electrons' and holes', whose masses depend strongly on the functional, and whose real carriers often hop as small polarons."}}, "run_times": {"this_property": ["r²SCAN+rVV10 single point with band energies, 6 runs (78 atoms, 18 k-points): from 20 s (bands at 2 k-points) to 87 s (bands at 114 k-points) on 16 vCPUs, summing to 4.8 min.", "BoltzTraP2, band interpolation and Boltzmann transport (78 atoms, 4 bands, 400 irreducible k-points): 3 s on 4 vCPUs (AMD EPYC).", "Together these used 78 vCPU-minutes."]}}